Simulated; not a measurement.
{"formula": "CuMg2AlSe4", "space_group": "I-42m", "property": "point defect", "of": {"defect": "Sc on Mg's site"}, "method": {"name": "HSE06 supercell at one k-point, with the atoms held where r²SCAN left them after a search in PBEsol, and corrected for its size", "program": "VASP 6.6.1, with our DFT code for the band gap and the permittivities, and pydefect 0.10.1 for the correction", "known_error": "Twenty donors' levels were 0.13 eV from measured ones on average, but the eight deeper than 0.1 eV were 0.3 off and the worst 1.2."}, "notes": ["Charges from +1 to −3 were calculated, in a supercell of 48 atoms whose images lie 10.8 Å apart. There, at one mean-value k-point, away from Γ, VASP relaxed 21 defect structures with PBEsol, and then, with r²SCAN, the best at each charge that the defect held. A relaxation stops, often at its first step in the second functional, once it is predicted to gain under 4 meV more in the first or 8 meV in the second, and that gain is counted. One that runs out of steps may have up to 50 meV left. The size correction (after Kumagai and Oba) uses a static permittivity of 7.5 to 7.7 by axis.", "VASP then ran HSE06 on four of the defect's structures and on the perfect cell, with the atoms held. Those are the states that were stable in r²SCAN or might become so, with any other spin that lay lowest in PBEsol but that neither of the two could hold, and the hybrid hasn't tested any other charge. The valence-band top is the perfect cell's highest level, moved by r²SCAN's step from its k-point to the true top, and the gap of 2.7 eV is HSE06's by our DFT code.", "Where Sc has a partly filled d or f shell, its levels are less sure, since its structures and spins come from semilocal functionals, and a hybrid too can misplace such a shell.", "Only the nearest neighbours are listed, so longer bonds may be left out.", "The remaining notes are on the crystal's structure and ground state.", "r²SCAN puts Cu's and Ag's filled d levels too high, so such a compound's gap is typically 0.6 to 1.1 eV too narrow, and can close."], "caution": "Some of these results are doubtful; see the notes after them.", "structure": {"cell": {"a": 5.767, "c": 11.493}, "sites": [["Cu", "2a", 0, 0, 0], ["Mg", "4d", 0, 0.5, 0.25], ["Al", "2b", 0, 0, 0.5], ["Se", "8i", 0.2457, 0.2457, 0.3844]], "relaxed_in": "r²SCAN", "starting_structure": "a calculated one from the Alexandria database"}, "values": {"host_band_gap_eV": 2.72, "stable_charges": null, "transition_levels": [{"charges": "+1/0", "above_valence_band_eV": null, "below_conduction_band_eV": null}, {"charges": "0/-1", "above_valence_band_eV": null, "below_conduction_band_eV": null}]}, "ground_state": {"method": "r²SCAN", "program": "our DFT code", "energy_above_hull_meV_per_atom": 18, "magnetic_order": "none"}, "notes_on_the_results": {"notes": ["As the Fermi level rises through the gap, the defect's charge seems to go from +1 to 0, then −1. (+1/0) isn't settled: at a charge of 0, the study in r²SCAN, with self-interaction taken out, traps its electron, and the hybrid binds it less than that study does, and by under 0.6 eV if at all, on a structure from that study. Whatever that state's energy, the charges +1 and −1 cross 2.45 eV above the valence-band top and 0.27 eV below the conduction-band bottom, so the donor level is at least that deep. (0/−1) isn't settled: at a charge of 0, the study in r²SCAN, with self-interaction taken out, traps its electron, and the hybrid binds it less than that study does, and by under 0.6 eV if at all, on a structure from that study. The charge of −1 may not be stable at all, since the state at a charge of 0 may lie lower.", "Counting from the valence-band top, the study from r²SCAN's energies, in the same gap, has (+1/0) at 1.94 eV. That study's energy at a charge of 0 isn't plain r²SCAN's, whose self-interaction tends to spread a carrier. The trapped electron's energy is taken from its orbital, as calculated in the same structure without that carrier.", "At a charge of +1, it has 4 Se at 2.60 Å, where Mg had 4 Se at 2.56 Å. At a charge of −1, it has 4 Se at 2.59 to 2.80 Å and 1 Cu at 2.64 Å, where Mg had 4 Se at 2.56 Å, and lies 0.4 Å off the site, and one Cu atom has moved 1.5 Å towards the defect's site.", "With self-interaction taken out, the study in r²SCAN traps an electron 0.78 eV from the conduction-band bottom, at a charge of 0. Methods can differ by half an eV or more on such a carrier, even on one structure.", "These further numbers aren't settled. A state at a charge of 0 isn't counted, since a carrier is bound less than in r²SCAN with its self-interaction taken out. If it is counted, then by HSE06's own states, at +1, 0 and −1, (+1/0) lies 0.43 eV below the conduction-band bottom, and (0/−1) lies 0.11 eV below the conduction-band bottom.", "No starting structure put a second electron into the first one's distortion, so a state with two may lie lower than any here, which would deepen its level or add one.", "HSE06 often makes so wide a gap too narrow, by a few tenths of an eV or, in the widest, by over 2 eV, so levels may lie further from one edge or both than is given, and one just inside the true gap may be missed."]}, "run_times": {"this_property": ["Our DFT code, r²SCAN single point (8 atoms, 75 k-points): 10 s on 4 vCPUs (AMD EPYC).", "Our DFT code, HSE06 single point with band energies (8 atoms, 75 k-points, bands at 2 k-points): 40 s on 16 vCPUs (AMD EPYC).", "Our DFT code, r²SCAN single point with band energies (8 atoms, 5×5×5 k-mesh, bands at 4 k-points): 11 s on 4 vCPUs (AMD EPYC).", "Our DFT code, r²SCAN DFPT Γ-point phonons, permittivity and Born charges with their ground state (8 atoms, 75 k-points, further k-points of its own for the field's response): 34 s on 16 vCPUs (AMD EPYC).", "pydefect, finite-size charge corrections, 30 runs: 2 to 4 s each on 4 vCPUs, summing to 79 s.", "Its runs, timed or not, include those on the perfect crystal, and the semilocal search for the defect's structures."]}}